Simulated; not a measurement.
{"layers_of": "F", "formula": "F", "series": "Only the coverage changes.", "face": "CoSi₂(110)", "about": "Part of a network of reactions for the thermal atomic layer deposition of CoSi2 on itself. The slab was cut from the crystal at rev-vdW-DF2's lattice (a = 5.349 Å), and is 7.6 Å thick, with its lowest 60% of atoms held and Co and Si outermost. In rev-vdW-DF2 its surface energy is 16% above that of the lowest face that was tried, (111), at chemical potentials midway between those of the film's equilibria with its two neighbouring solids. In rev-vdW-DF2's tests of this slab with Cl, CO and an adatom, a finer k-mesh than the energies' moved an energy of adsorption by up to 0.03 eV (1.8%), a wider cell (where the site was the same) by 0.02 eV (1.3%), and more held layers by 0.03 eV (1.8%), where the percentages are of those energies' mean size.", "method": "Plane-wave PAW DFT in our DFT code. rev-vdW-DF2 made the structures and vibrations, from starts that learned potentials proposed, and r²SCAN+rVV10, optB88-vdW and RPBE are single points on those structures. optB88-vdW is close kin to rev-vdW-DF2, so their agreement shows little. RPBE has no dispersion, so it binds large fragments too weakly, to the slab and to each other. A star marks what is adsorbed. Energies are electronic, with no zero-point energy unless they say so. PET-MAD ran with D3 dispersion. The slab is Co30Si60, with its lowest 54 atoms held, in a cell of 1.21 nm² by 22.5 Å, with a dipole correction. Its k-mesh is 2×2 shifted for structures and 3×3 shifted for energies, which are extrapolated from a Gaussian smearing of 0.2 eV. Each energy had a search for lower electronic states. rev-vdW-DF2's also tested for a magnet, and the other methods have spin only where it found one. Each layer is the lowest that was found with every copy whole and touching the slab, and with no atom of the slab over about 1.8 Å from its site. It has to repeat with the cell, so an order that doesn't fit is missed. Copies may not come within bonding distance, of about 1.25 single bonds, except by metal, Si or B atoms, or as bare P. Nothing here tests a layer against breaking up, or against a compound of the film.", "known_errors": ["Against 9 binding energies of H, O and small molecules on Ru, Rh and Ir, derived from measurements, the mean absolute error was 0.33 eV (29% of the mean size) in rev-vdW-DF2, 0.49 (43%) in r²SCAN+rVV10, 0.33 (29%) in optB88-vdW and 0.29 (25%) in RPBE. In rev-vdW-DF2, all of them were too strong. RPBE's error is mostly that of NH₃ and two alkanes, which it binds too weakly or not at all. In rev-vdW-DF2, 7 differences between them of over 0.2 eV (0.61 on average) were 25% off, and 100% had the right sign. So rev-vdW-DF2 missed our pass mark (0.2 eV and 25%, with differences under 50% off and 85% right in sign). Trends between faces are barely tested. No measured case had a halogen, a precursor or a large ligand, or was on Mo or a compound.", "Against the 7 densest layers seen in vacuum on Ru and Rh, the mean absolute error was 0.10 of a layer (17% of the mean size) in rev-vdW-DF2, 0.14 (23%) in r²SCAN+rVV10, 0.10 (17%) in optB88-vdW and 0.08 (14%) in RPBE. Ours end where one more molecule binds by under 30 kT, partly at assumed temperatures, and Cl's and Br's were 56% and 31% too dense in rev-vdW-DF2, though slow sticking may limit the measured ones. Against 2 measured falls of binding with coverage on Ru, the mean absolute error was 0.18 eV (41% of the mean size) in rev-vdW-DF2, 0.15 (34%) in r²SCAN+rVV10, 0.18 (40%) in optB88-vdW and 0.07 (16%) in RPBE. So rev-vdW-DF2 met our pass mark (20% in the layers, and 0.2 eV and 50% in the falls). No measured case was of a large ligand, or on Mo or a compound.", "For 42 random fragments and faces, a search twice as long from another seed differed by 0.010 eV a copy on average over 216 counts (4% of their mean change with coverage), and 0.24 at worst, where no atom of the slab had moved by over 0.8 Å. Where one had, it was 0.037 eV a copy on average over 69 counts (11% of their mean change with coverage), and 0.23 at worst.", "In 54 random cases with no spin in the narrower cells, VASP's r²SCAN+rVV10 gave the changes in a copy's mean energy with coverage within 0.011 eV of this program's on average (2.4% of their mean size), and 0.05 eV at worst."], "search": "At each count the learned potential PET-MAD began 64 to 96 relaxations, of ordered and random arrangements and of changes to the lowest. Another learned potential also ranked the lowest, with short anneals. DFT relaxed up to 4 of each count, and a lower one may exist.", "reaction": "½ F2(g) → F*", "how_to_read": "A further copy's energy is the mean for those added since the row before. Structures have z from the clean slab's highest atom. Only the last listed copy vibrates, with everything else still, and it needn't be a typical one.", "clean_face_in_rev-vdW-DF2": {"sides_Å": [[11.35, 0.0], [-3.78, 10.7]], "repeats_of_its_smallest_cell": 6, "work_function_eV": 5.09, "highest_atoms_Å": "Co 0.63 6.24 -1.92; Co 5.67 8.02 -1.92; Co 1.89 2.67 -1.93; Co 6.94 4.46 -1.93; Co -0.63 9.81 -1.93; Co 8.20 0.89 -1.92; Si 1.27 8.47 -1.87; Si 6.31 10.26 -1.87; Si 2.53 4.91 -1.87; Si 7.57 6.69 -1.87; Si 3.79 1.34 -1.87; Si 8.84 3.12 -1.87; Si -1.27 7.58 -1.87; Si 3.77 9.36 -1.87; Si -0.01 4.01 -1.87; Si 5.03 5.79 -1.87; Si 1.25 0.44 -1.87; Si 6.29 2.23 -1.87; Co -2.52 7.13 0.00; Co 2.52 8.92 0.00; Co -1.26 3.57 0.00; Co 3.78 5.35 0.00; Co 0.00 0.00 0.00; Co 5.04 1.78 0.00; Si -0.63 5.80 -0.04; Si 4.41 7.58 -0.04; Si 0.64 2.23 -0.03; Si 5.68 4.01 -0.04; Si -1.88 9.37 -0.03; Si 6.94 0.45 -0.04; Si 1.89 6.68 -0.04; Si 6.93 8.47 -0.04; Si 3.15 3.12 -0.03; Si 8.19 4.90 -0.03; Si 0.62 10.25 -0.03; Si 9.45 1.33 -0.04"}, "layers": [{"copies": 1, "per_nm²": 0.8, "each_further_copy_eV": {"rev-vdW-DF2": -3.89, "r²SCAN+rVV10": -4.12, "optB88-vdW": -3.96, "RPBE": -3.62, "range": "0.50 eV, 13% of their mean size (0.23 eV without RPBE)", "signs": "agree"}, "in_rev-vdW-DF2": {"copies_by_their_bonds": {"F to 1 Si": 1}, "bonds_to_the_slab_Å": {"F–Si": "1.65"}, "mean_bader_charge_e": -0.87, "work_function_eV": 5.24, "largest_move_of_a_slab_atom_Å": 0.22, "the_last_copy's_wavenumbers_cm-1": "109 133 571", "structure_Å": "F -1.38 9.54 1.51"}}, {"copies": 3, "per_nm²": 2.5, "each_further_copy_eV": {"rev-vdW-DF2": -3.94, "r²SCAN+rVV10": -4.22, "optB88-vdW": -3.99, "RPBE": -3.68, "range": "0.54 eV, 14% of their mean size (0.28 eV without RPBE)", "signs": "agree"}, "mean_of_all_copies_eV": {"rev-vdW-DF2": -3.92, "r²SCAN+rVV10": -4.18, "optB88-vdW": -3.98, "RPBE": -3.66}, "in_rev-vdW-DF2": {"copies_by_their_bonds": {"F to 1 Si": 3}, "bonds_to_the_slab_Å": {"F–Si": "1.64"}, "to_the_nearest_other_copy_Å": "3.69 to 3.80", "mean_bader_charge_e": -0.87, "work_function_eV": 5.49, "largest_move_of_a_slab_atom_Å": 0.38, "the_last_copy's_wavenumbers_cm-1": "115 135 584", "structure_Å": "F 12.38 2.35 1.48; F -1.43 9.48 1.49; F 6.51 8.06 1.61"}}, {"copies": 6, "per_nm²": 4.9, "each_further_copy_eV": {"rev-vdW-DF2": -3.63, "r²SCAN+rVV10": -3.88, "optB88-vdW": -3.67, "RPBE": -3.31, "range": "0.57 eV, 16% of their mean size (0.25 eV without RPBE)", "signs": "agree"}, "mean_of_all_copies_eV": {"rev-vdW-DF2": -3.78, "r²SCAN+rVV10": -4.03, "optB88-vdW": -3.83, "RPBE": -3.48}, "in_rev-vdW-DF2": {"copies_by_their_bonds": {"F to 1 Si": 6}, "bonds_to_the_slab_Å": {"F–Si": "1.62 to 1.65"}, "to_the_nearest_other_copy_Å": "2.64 to 3.18", "mean_bader_charge_e": -0.85, "work_function_eV": 5.92, "largest_move_of_a_slab_atom_Å": 0.61, "the_last_copy's_wavenumbers_cm-1": "120 142 613", "structure_Å": "F 1.37 6.49 1.48; F 0.64 9.58 1.50; F 0.91 2.72 1.42; F -1.86 10.41 1.65; F 6.32 8.27 1.52; F 7.48 5.43 1.67"}}, {"copies": 9, "per_nm²": 7.4, "mean_of_all_copies_eV": {"rev-vdW-DF2": -3.76, "r²SCAN+rVV10": -4.04, "optB88-vdW": -3.81, "RPBE": -3.47}, "in_rev-vdW-DF2": {"copies_by_their_bonds": {"F to 1 Si": 9}, "bonds_to_the_slab_Å": {"F–Si": "1.61 to 1.64"}, "to_the_nearest_other_copy_Å": "2.61 to 3.68", "mean_bader_charge_e": -0.84, "work_function_eV": 6.22, "largest_move_of_a_slab_atom_Å": 1.02, "the_last_copy's_wavenumbers_cm-1": "122 149 620", "structure_Å": "F 6.99 1.18 1.45; F 6.84 7.39 1.37; F -3.25 3.95 1.57; F 1.49 1.80 1.61; F -1.01 8.46 1.52; F 5.60 4.78 1.41; F 4.41 8.35 1.35; F 9.47 0.33 1.65; F 0.12 5.26 1.57"}}, {"copies": 12, "per_nm²": 9.9, "mean_of_all_copies_eV": {"rev-vdW-DF2": -3.77, "r²SCAN+rVV10": -4.03, "optB88-vdW": -3.84, "RPBE": -3.48}, "in_rev-vdW-DF2": {"copies_by_their_bonds": {"F to 1 Si": 12}, "bonds_to_the_slab_Å": {"F–Si": "1.60 to 1.63"}, "to_the_nearest_other_copy_Å": "2.58 to 2.77", "mean_bader_charge_e": -0.83, "work_function_eV": 6.66, "largest_move_of_a_slab_atom_Å": 0.88, "the_last_copy's_wavenumbers_cm-1": "136 147 652", "structure_Å": "F 2.46 3.80 1.41; F -1.35 8.57 1.79; F 5.64 4.98 1.74; F 9.40 0.42 1.62; F 4.47 8.50 1.62; F 1.16 7.45 1.49; F 8.23 3.94 1.74; F 0.06 5.11 1.42; F 6.85 7.38 1.37; F 7.02 1.54 1.37; F 1.37 1.46 1.49; F 0.10 11.04 1.79"}}, {"copies": 16, "per_nm²": 13.2, "mean_of_all_copies_eV": {"rev-vdW-DF2": -3.69, "r²SCAN+rVV10": -3.95, "optB88-vdW": -3.76, "RPBE": -3.38}, "in_rev-vdW-DF2": {"copies_by_their_bonds": {"F to 1 Si": 12, "F to 1 Co and 1 Si": 4}, "bonds_to_the_slab_Å": {"F–Co": "2.09 to 2.13", "F–Si": "1.60 to 1.69"}, "to_the_nearest_other_copy_Å": "2.45 to 2.64", "mean_bader_charge_e": -0.83, "work_function_eV": 6.53, "largest_move_of_a_slab_atom_Å": 1.21, "the_last_copy_is_bonded": "F to 1 Si", "the_last_copy's_wavenumbers_cm-1": "112 211 609", "structure_Å": "F 2.93 4.44 1.72; F 0.79 9.68 1.77; F 4.72 6.85 1.67; F -1.69 8.21 1.46; F 4.84 9.46 1.32; F 1.21 2.69 1.94; F 6.90 1.11 1.62; F -1.64 10.61 2.15; F 5.88 3.92 1.46; F 3.63 2.04 1.68; F 8.50 3.74 1.13; F 6.89 8.31 2.13; F 7.49 5.97 1.17; F 9.43 1.17 1.75; F 1.53 6.94 1.48; F -0.43 5.42 1.36"}}, {"copies": 17, "per_nm²": 14.0, "mean_of_all_copies_eV": {"rev-vdW-DF2": -3.64, "r²SCAN+rVV10": -3.92, "optB88-vdW": -3.7, "RPBE": -3.3}, "in_rev-vdW-DF2": {"copies_by_their_bonds": {"F to 1 Si": 10, "F to 1 Co and 1 Si": 7}, "bonds_to_the_slab_Å": {"F–Co": "2.01 to 2.17", "F–Si": "1.59 to 1.73"}, "to_the_nearest_other_copy_Å": "2.37 to 2.59", "mean_bader_charge_e": -0.81, "work_function_eV": 6.66, "largest_move_of_a_slab_atom_Å": 1.39, "the_last_copy_is_bonded": "F to 1 Si", "the_last_copy's_wavenumbers_cm-1": "149 196 633", "structure_Å": "F 1.53 7.72 1.22; F 7.17 7.38 1.26; F -0.54 6.28 1.59; F 0.24 10.74 1.51; F 1.27 0.90 1.30; F 6.28 9.63 1.21; F 1.90 5.33 1.37; F 6.79 5.15 2.42; F 8.82 4.04 1.75; F 4.53 7.75 1.49; F 2.98 2.77 1.51; F 0.36 3.18 1.37; F 9.26 1.52 1.39; F 7.26 0.08 1.47; F 5.97 2.82 1.75; F 4.50 4.89 1.83; F -1.57 8.93 1.43"}}, {"copies": 18, "per_nm²": 14.8, "mean_of_all_copies_eV": {"rev-vdW-DF2": -3.64, "r²SCAN+rVV10": -3.95, "optB88-vdW": -3.7, "RPBE": -3.28}, "in_rev-vdW-DF2": {"copies_by_their_bonds": {"F to 1 Si": 10, "F to 1 Co and 1 Si": 7, "F to 2 Si": 1}, "bonds_to_the_slab_Å": {"F–Co": "2.06 to 2.16", "F–Si": "1.59 to 2.20"}, "to_the_nearest_other_copy_Å": "2.36 to 2.58", "mean_bader_charge_e": -0.81, "work_function_eV": 6.56, "largest_move_of_a_slab_atom_Å": 1.79, "the_last_copy_is_bonded": "F to 1 Si", "the_last_copy's_wavenumbers_cm-1": "195 223 637", "structure_Å": "F 3.99 8.82 1.31; F 6.13 2.94 1.25; F 0.29 10.71 1.37; F 8.58 3.56 1.30; F 6.73 9.44 1.28; F 1.28 7.76 1.32; F 5.03 5.04 1.23; F 5.85 7.25 1.33; F 3.64 6.69 2.41; F 2.99 3.08 1.45; F -1.47 8.89 1.43; F 0.30 3.22 1.28; F 1.33 1.04 1.14; F -0.69 6.09 1.48; F 7.83 5.83 1.33; F 1.76 5.27 1.38; F 7.08 0.56 1.50; F 9.46 1.11 1.46"}}, {"copies": 20, "per_nm²": 16.5, "mean_of_all_copies_eV": {"rev-vdW-DF2": -3.56, "r²SCAN+rVV10": -3.83, "optB88-vdW": -3.64, "RPBE": -3.2}, "in_rev-vdW-DF2": {"copies_by_their_bonds": {"F to 1 Si": 11, "F to 1 Co and 1 Si": 7, "F to 2 Si": 2}, "bonds_to_the_slab_Å": {"F–Co": "2.03 to 2.15", "F–Si": "1.59 to 1.92"}, "to_the_nearest_other_copy_Å": "2.31 to 2.57", "mean_bader_charge_e": -0.83, "work_function_eV": 6.66, "largest_move_of_a_slab_atom_Å": 1.69, "the_last_copy_is_bonded": "F to 1 Si", "the_last_copy's_wavenumbers_cm-1": "207 251 657", "structure_Å": "F -2.26 9.99 2.88; F 2.97 0.28 1.07; F 1.77 7.58 1.05; F 8.04 7.40 2.58; F -0.53 6.02 1.50; F 1.26 10.03 1.45; F 0.79 1.16 1.33; F 6.28 9.21 2.63; F 1.85 5.24 1.48; F 6.80 4.90 2.35; F 5.93 7.12 1.29; F 8.77 4.01 1.34; F 4.08 8.53 1.10; F 2.83 2.82 1.48; F 0.27 3.45 1.15; F 9.60 0.73 1.29; F 7.23 0.72 1.39; F 5.69 2.74 1.72; F 4.48 4.93 1.81; F -0.81 8.54 1.45"}}, {"copies": 21, "per_nm²": 17.3, "mean_of_all_copies_eV": {"rev-vdW-DF2": -3.44, "r²SCAN+rVV10": -3.71, "optB88-vdW": -3.51, "RPBE": -3.08}, "in_rev-vdW-DF2": {"copies_by_their_bonds": {"F to 1 Si": 16, "F to 1 Co and 1 Si": 4, "F to 1 Co": 1}, "bonds_to_the_slab_Å": {"F–Co": "1.78 to 2.05", "F–Si": "1.58 to 1.66"}, "to_the_nearest_other_copy_Å": "2.38 to 2.55", "mean_bader_charge_e": -0.8, "work_function_eV": 7.21, "largest_move_of_a_slab_atom_Å": 1.2, "the_last_copy_is_bonded": "F to 1 Co", "the_last_copy's_wavenumbers_cm-1": "210 220 536", "structure_Å": "F 4.07 6.21 1.56; F 0.21 0.84 1.50; F 5.80 4.31 1.42; F -1.83 9.46 1.42; F 6.45 6.72 1.43; F 2.56 1.24 1.46; F -0.14 7.55 1.42; F 7.53 2.33 1.45; F 9.21 0.43 2.04; F 1.65 5.72 1.93; F -0.70 5.19 1.56; F 3.11 10.56 1.63; F 4.66 8.54 1.95; F 0.88 3.13 2.05; F 3.20 3.70 1.64; F 7.00 9.07 1.57; F 8.14 4.80 1.42; F 0.51 9.95 1.42; F 2.23 8.05 1.56; F 9.88 2.72 1.50; F 5.05 1.78 1.63"}}], "denser_layers": "The search stopped once further copies bound over 3.5 eV more weakly than a lone one on PET-MAD. The last rows may lie past any real saturation.", "unevenness": "In rev-vdW-DF2 these counts lie above patches of a thinner and a denser layer: 6 (0.28 eV a cell), 9 (0.25 eV a cell), 17 (0.51 eV a cell). Either the copies gather into islands, or the denser layer rebuilds the face, or the cell or the search missed a lower arrangement.", "whether_the_methods_agree_on_further_copies": {"margin_eV": 0.05, "on_each_member's_sign": {"agree": 3, "disagree": 0}, "on_each_pair's_order": {"agree": 2, "disagree": 0, "too_close_to_tell": 1}}, "doubts": ["Some of these results are doubtful; see the notes after them."], "notes_on_the_results": {"doubts": ["With 9, 12, 16, 17, 18, 20, 21 in the cell, atoms of the slab move by up to 1.8 Å, which the listed structures don't show. So those energies include a lifting of atoms or a rebuilding of the face, which wasn't searched for itself. They can lie several eV a cell above the lowest, so no further copy's energy is listed between such a row and the next."]}, "run_times": ["a search for a fragment's layers with the learned potential PET-MAD (111 atoms): 6,635 s on 16 vCPUs (AMD EPYC).", "anneals by molecular dynamics, and relaxations with a learned potential, and not DFT, 10 runs (91 to 111 atoms): 87 to 154 s each on one shared H100.", "relaxations with a learned potential, and not DFT, 10 runs (91 to 111 atoms): 1 to 3 s each on one shared H100.", "rev-vdW-DF2 relaxation of a slab in our DFT code, 37 runs (90 to 111 atoms): 25 to 659 s each on 16 vCPUs (AMD EPYC, Intel Xeon).", "rev-vdW-DF2 single point on a slab in our DFT code, with a search for lower electronic states, 12 runs (90 to 111 atoms): 28 to 820 s each on 16 vCPUs (AMD EPYC, Intel Xeon).", "r²SCAN+rVV10 single point on a slab in our DFT code, with a search for lower electronic states, 11 runs (90 to 111 atoms): 123 to 430 s each on 16 vCPUs (AMD EPYC, Intel Xeon).", "optB88-vdW single point on a slab in our DFT code, with a search for lower electronic states, 11 runs (90 to 111 atoms): 34 to 141 s each on 16 vCPUs (AMD EPYC, Intel Xeon).", "RPBE single point on a slab in our DFT code, with a search for lower electronic states, 11 runs (90 to 111 atoms): 31 to 91 s each on 16 vCPUs (AMD EPYC, Intel Xeon).", "rev-vdW-DF2 force constants of an adsorbate by finite differences in our DFT code, 10 runs (91 to 111 atoms): 70 to 243 s each on 16 vCPUs (AMD EPYC, Intel Xeon)."]}